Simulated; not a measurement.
{"formula": "Cs2BeGeTe4", "space_group": "Fddd", "property": "electric field gradients and quadrupole couplings", "method": {"name": "r²SCAN+rVV10", "program": "dft", "known_error": "In our tests on 74 crystals, 83 quadrupole couplings of various elements lay typically 10% from the measured ones, and within 25% four times in five, though small ones can be far off."}, "notes": ["The gradients are for atoms at rest. Vzz is the tensor's principal value of largest size. A coupling is the size of eQVzz/h, for the isotope's tabulated quadrupole moment Q (Stone, IAEA, INDC(NDS)-0833, 2021).", "Spin–orbit coupling is left out, which can move the gradients at and beside Te. In our tests it moved some heavy elements' by next to nothing, and Bi's in Bi₂Se₃ by over half.", "The remaining notes are on the crystal's structure and ground state.", "Without spin–orbit coupling, a narrow gap in r²SCAN+rVV10 of a compound of Sb, Te, Hg or Tl can be too wide as well as too narrow.", "With spin–orbit coupling a gap in r²SCAN+rVV10 is usually too narrow, so it needn't be nearer the real one than the gap without."], "values": {"sites": {"Cs": {"Vzz_1e21_V_per_m2": 4.88, "asymmetry": 0.45, "isotope": "133Cs", "quadrupole_coupling_size_MHz": 0.404, "highest_NQR_line_MHz": 0.085}, "Be": {"Vzz_1e21_V_per_m2": -0.039, "asymmetry": 0.47, "Vzz_axis": "along c", "isotope": "9Be", "quadrupole_coupling_size_MHz": 0.05, "highest_NQR_line_MHz": 0.026}, "Ge": {"Vzz_1e21_V_per_m2": -1.08, "asymmetry": 0.47, "isotope": "73Ge", "quadrupole_coupling_size_MHz": 5.11, "highest_NQR_line_MHz": 0.836}, "Te": {"Vzz_1e21_V_per_m2": 51.3, "asymmetry": 0.39}}}, "structure": {"origin_choice": 2, "cell": {"a": 6.522, "b": 14.111, "c": 26.831}, "sites": [["Cs", "16g", 0.125, 0.125, 0.3081], ["Be", "8a", 0.125, 0.125, 0.125], ["Ge", "8b", 0.125, 0.125, 0.625], ["Te", "32h", 0.1155, 0.2837, 0.429]], "relaxed_in": "r²SCAN+rVV10", "starting_structure": "a calculated one from the Alexandria database"}, "ground_state": {"method": "r²SCAN+rVV10", "program": "dft", "energy_above_hull_meV_per_atom": 34, "magnetic_order": "none"}, "run_times": {"this_property": ["r²SCAN+rVV10 single point with electric field gradients (16 atoms, 81 k-points): 22 s on 16 vCPUs (Intel Xeon)."]}}